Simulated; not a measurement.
{"formula": "BiMgO2F", "space_group": "P4mm", "property": "electric field gradients and quadrupole couplings", "method": {"name": "r²SCAN", "program": "dft", "known_error": "In our tests on 74 crystals, 83 quadrupole couplings of various elements lay typically 10% from the measured ones, and within 25% four times in five, though small ones can be far off."}, "notes": ["The gradients are for atoms at rest. Vzz is the tensor's principal value of largest size. A coupling is the size of eQVzz/h, for the isotope's tabulated quadrupole moment Q (Stone, IAEA, INDC(NDS)-0833, 2021, and for Bi arXiv:2503.19488). The gradients are calculated with harder PAW data than usual, which can change the gradients at elements other than Bi by about a tenth.", "Spin–orbit coupling is left out, which can move the gradients at and beside Bi. In our tests it moved some heavy elements' by next to nothing, and Bi's in Bi₂Se₃ by over half.", "The remaining notes are on the crystal's structure and ground state.", "With spin–orbit coupling a gap in r²SCAN is usually too narrow, so it needn't be nearer the real one than the gap without."], "caution": "Some of these results are doubtful; see the notes after them.", "values": {"sites": {"Bi": {"Vzz_1e21_V_per_m2": -32.4, "asymmetry": 0.0, "Vzz_axis": "along c", "isotope": "209Bi", "quadrupole_coupling_size_MHz": 331, "highest_NQR_line_MHz": 55.1}, "Mg": {"Vzz_1e21_V_per_m2": 0.95, "asymmetry": 0.0, "isotope": "25Mg", "quadrupole_coupling_size_MHz": 4.59, "highest_NQR_line_MHz": 1.38}, "O": {"Vzz_1e21_V_per_m2": 5.98, "asymmetry": 0.99, "isotope": "17O", "quadrupole_coupling_size_MHz": 3.7, "highest_NQR_line_MHz": 0.981}, "F": {"Vzz_1e21_V_per_m2": 0.75, "asymmetry": 0.0}}}, "structure": {"cell": {"a": 3.836, "c": 4.833}, "sites": [["Bi", "1a", 0, 0, 0], ["Mg", "1b", 0.5, 0.5, 0.3704], ["O", "2c", 0.5, 0, 0.236], ["F", "1b", 0.5, 0.5, 0.7643]], "relaxed_in": "r²SCAN", "starting_structure": "a calculated one from the Open Quantum Materials Database"}, "ground_state": {"method": "r²SCAN", "program": "dft", "energy_above_hull_meV_per_atom": 2, "magnetic_order": "none"}, "notes_on_the_results": {"notes": ["By Löwdin's projections, Bi's p orbital along the axis of Vzz holds 0.68 electrons, and the two across it 0.52 each on average. These counts move charge from anions to cations, so they compare only between sites with like neighbours, and to about 0.03 electron. In our tests an imbalance of under 0.2 electron followed the gradient poorly.", "Where the asymmetry is near 1, Vzz's sign and axis say little.", "The remaining notes are on the crystal's structure and ground state.", "Without spin–orbit coupling, a wide gap in r²SCAN of an oxide of Bi is typically within about 10% of the measured edge of absorption."]}, "run_times": {"this_property": ["r²SCAN single point with electric field gradients (5 atoms, 490 k-points, 800 eV cutoff): 9 s on 4 vCPUs (AMD EPYC).", "r²SCAN single point (5 atoms, 490 k-points): 7 s on 4 vCPUs (AMD EPYC).", "Together these used 64 vCPU-seconds."]}}